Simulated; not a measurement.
{"formula": "Mg8Mn", "space_group": "I4/mmm", "property": "magnetic ground state among collinear orders", "method": {"name": "r²SCAN", "program": "dft", "known_error": "On metals of V to Ni other than oxides and halides in our tests, it told rightly whether a magnet has a net moment or is an antiferromagnet in 82 of 96, made strong magnets' net moments 14% too large on average, and gave moments to 13 of 22 that have no magnetic order. Its competing phases and elements may have used any of our builds. Put on one zero, their energies agreed within 0.13 meV per atom in nine of ten, but about one magnetic run in fifty ended in another state."}, "notes": ["The moments are spins alone, and a site's is that within a sphere whose radius is about 0.4 of its atom's shortest bond.", "A label such as Mg1 counts that element's sites, in the structure's order.", "Moments that are too large can reverse the polarisation's sign, as they do in iron.", "In our tests r²SCAN made most magnetic metals' net moments too large, a few by over half. A weak moment can be several times too large, and even a large one may not be real."], "caution": "Some of these results are doubtful; see the notes after them.", "values": {"magnetic_order": "ferromagnetic", "kind_of_order_is_decided_in_this_method": true, "net_moment_μB_per_formula_unit": 4.1, "magnetisation_T": 0.25, "site_moments_μB": {"Mg1": -0.03, "Mn": 4.29}, "spin_polarisation_at_fermi_level_percent": -12, "list_of_orders": [{"order": "parallel spins", "energy_meV_per_magnetic_atom": 0}, {"order": "spins opposed in none of the Mn–Mn pairs at 4.52 Å and 1/4 at 6.94 Å", "energy_meV_per_magnetic_atom": 5.3}, {"order": "spins opposed in none of the Mn–Mn pairs at 4.52 Å and half at 6.94 Å", "energy_meV_per_magnetic_atom": 21}, {"order": "spins opposed in none of the Mn–Mn pairs at 4.52 Å and all at 6.94 Å", "energy_meV_per_magnetic_atom": 38}, {"order": "spins opposed in all of the Mn–Mn pairs at 4.52 Å and half at 6.94 Å", "energy_meV_per_magnetic_atom": 38}]}, "structure": {"cell": {"a": 9.333, "c": 4.473}, "sites": [["Mg", "8h", 0.3378, 0.3378, 0], ["Mg", "8i", 0.3284, 0, 0], ["Mn", "2a", 0, 0, 0]], "relaxed_in": "r²SCAN", "starting_structure": "a calculated one from the Alexandria database"}, "ground_state": {"method": "r²SCAN", "program": "dft", "energy_above_hull_meV_per_atom": 53}, "notes_on_the_results": {"notes": ["By their coarse meshes of k-points, the list's energies can be several meV off.", "The polarisation is averaged over about 0.1 eV, and is negative since it favours the minority spin.", "This is the lowest state found from five collinear starts. The list's distances and energies, per Mn, are from rougher runs with fewer k-points, on the structure relaxed from parallel spins. With the two compared states relaxed and with the full k-points, the best other state of short period (spins opposed in none of the pairs at 4.52 Å and half at 6.94 Å) lies 24 meV per Mn higher. An order that turns over less often, as with two layers up and two down, or unevenly, as with one spin in four, lies closer to parallel spins, at +9.1 meV per Mn with the full k-points, but isn't counted as the best other state."]}}